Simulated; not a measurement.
{"defect": "a dangling bond on N, backed by two Si", "passivant": "F", "place": "4.1 Å into the amorphous Si₃N₄ from interface 2, Si(001) under Si₃N₄", "stack": "Si₃N₄ on Si(001)", "series": ["one dangling bond's passivants (at H138, a dangling bond on N, backed by two Si) in a stack of Si₃N₄ on Si(001), by the passivant", "F on the dangling bonds in a stack of Si₃N₄ on Si(001)"], "model": "The clean cell has 253 atoms and is 11.5 × 11.5 Å in the plane. It repeats 19 Å of Si and 10 Å of amorphous Si₃N₄, with no vacuum. In the plane the Si has r²SCAN's lattice constant (a = 5.444 Å). The film is one small network of about 2.9 g/cm³, which stands in for the glass. 12% of its atoms are H, which its band edges and permittivity leave out. The channel's atoms with one, two and three bonds to N number 1, 6 and 2 at interface 1, and 2, 5 and 3 at interface 2. The cell has one twofold N atom and one fourfold N atom. The cell is one of 48 networks that were annealed by switching bonds under a model of springs, with 18 H atoms on chosen sorts of site. The learned potential PET-MAD relaxed the lowest, and r²SCAN chose among eight for a low energy, a clean gap, a small field in the channel and a usual density. The cell was aged until 47 anneals and pushes with PET-MAD proposed nothing that r²SCAN put 0.01 eV lower. r²SCAN then relaxed its atoms and its period. A real interface has many local structures, and this is only one.", "method": "Plane-wave PAW DFT in our DFT code, with waves that fade out about a cutoff of 510 eV and end at 561, the one k-point (¼, ¼, ¼) and 0.01 eV of Gaussian smearing. The meta-GGA r²SCAN and the screened hybrid HSE06 each relaxed all the atoms, at a fixed lattice. The learned potential PET-MAD, which knows no charge, relaxed 11 starts of the bare defect and 40 with the passivant, and proposed their forms. Rough neutral single points, and then the relaxed states' orbitals, suggested which charges could be stable with the Fermi level between about -1.5 and 2.7 eV on HSE06's scale below. No charge past ±4 was tried, nor past ±2 in a cell that differs from the clean one only by an O atom or an added H. r²SCAN relaxed the likeliest forms, and any that were built by rule, with the charge +1, 0 or −1 when bare and 0 with the passivant. In each charge that the passivated one held, it also relaxed any new form among the lowest two that another learned potential found from those forms and 32 or more distortions. For the passivated defect that search had two rounds, whose starts and forms are counted together, repeats included. The second had more and other distortions, and handed up to twice as many forms to r²SCAN. HSE06 relaxed the lowest of them, and further starts. Each charge's lowest state was then solved again with a free spin and a search for lower electronic states. A charge counts only if it stays at the defect, and its periodic images are removed by this study's own solution of Komsa and Pasquarello's model for layered dielectrics. The single points are only of the charges that HSE06 holds. So small a cell can't show a shallow level. A layer's band edges are calculated apart, in the same functional on a k-mesh, and lined up by the potential at its inner atoms. They are the bulk material's, and lack a thin layer's confinement, though a monolayer's are those of the lone sheet. A crystal's have r²SCAN's shift from spin–orbit coupling, which nothing else has, and a glass's lie in the tails of its bands. No energy has vibrations or temperature.", "known_errors": "Against 10 measured activation energies of H₂'s reaction with dangling bonds and of the H's loss, with zero-point terms, HSE06 was 0.35 eV off on average (16% of their size). That missed our marks, but beat predicting no change between like cases. The others' mean misses were: HISS 0.36 eV (17%), r²SCAN 0.39 eV (18%). At the Si and Ge of a channel, its barriers counted from H₂ in the gas were on average 0.33 eV too low (21%), and its energies to free an H atom 0.48 eV too high (18%). Some of the measured barriers count from H₂ dissolved in the oxide, which could move that first error by 0.1 eV (6%) either way. Those are all in Si, SiGe, SiC or SiO₂, and no other material's, passivant's or step's energy was checked. r²SCAN's anharmonic X–H stretches were on average 2.6% from 12 measured ones, some of them on free surfaces. That failed our check, as it did no better between like cases than predicting no change. Against 10 measured levels of dangling bonds at Si and SiC under SiO₂, HSE06 was 0.58 eV off on average (28% of the gap). That failed our check, as it did no better between like cases than predicting no change. On Si its +1/0 levels were on average 0.31 eV too low (28%), and its 0/−1 levels 0.13 eV too high (12%). On SiC those of a C adatom over a second-layer C, which may not be the measured centre, were 2.01 eV too high (62%). Against 46 measured levels of main-group defects in bulk crystals, placed in the middle of such stacks' channels, HSE06 gave a value for 43, and was 0.13 eV off on average (7% of the gap). That missed our marks, but beat predicting no change between like cases. Against 24 measured levels of transition metals placed likewise, HSE06 was 0.18 eV off on average (13% of the gap). That passed our check. Against 9 measured levels in insulators, which are less surely assigned, HSE06 gave a value for 7, and was 0.54 eV off on average (8% of the insulator's calculated gap), mostly too low. That missed our marks, but beat predicting no change between like cases. Against 36 measured valence offsets at insulators, HSE06 was 0.73 eV off on average (36% of their size), mostly too low. That missed our marks, but beat predicting no change between like cases. HSE06's isotropic hyperfine couplings were a median of 22% from 9 measured ones. That missed our marks, but beat predicting no change between like cases. This stack's HSE06 barrier for holes from Si into amorphous Si₃N₄, as a mean over its interfaces, is 0.43 eV (23%) under the median of 5 laboratories' measurements. This stack's HSE06 barrier for electrons from the valence edge of Si into amorphous Si₃N₄, as a mean over its interfaces, is 0.20 eV (6%) under one laboratory's measurement. At the nitride's K centre (a dangling bond on Si with three N behind it), HSE06 had the neutral's spin on that Si, as measured, at 6 of 6 sites, and the measured negative U at 2 of 6 sites (with no value at 1). The mean of its two levels was 1.22 eV too low (27% of the gap). This is no independent check. A 4×4 k-mesh moved r²SCAN's formation energies of seven defects by up to 0.03 eV (about 1%) in a stack on Si that is 12 Å wide, and a Si vacancy's by 0.18 eV (about 5%) in one of 11 Å. The search for forms had one round unless the method says two, and it can miss a lower one, above all in a glass. After one round, a harder search put some charge over 0.1 eV lower in r²SCAN in 18 of 70 random defects, by 0.55 eV on average (19% of those formation energies) and up to 1.3. After two, a third round did so in 8 of 50 others, by 0.47 eV on average (23% of those formation energies) and up to 1.0. A state with fewer than two unpaired electrons had our DFT code's light search for lower electronic states, and its standard one lowered none of 180 such states. In 139 defects, VASP's r²SCAN levels on the same structures differed by 0.02 eV on average (0.8% of the first layer's HSE06 gap). In 73 cases drawn at random, a wider search from another seed found a passivated form over 0.1 eV lower in r²SCAN for 21, by up to 3.44 eV (74% of its binding energy). In 69 cases, VASP's r²SCAN binding energy on the same structures differed by 0.03 eV on average (0.5%).", "notes": ["The stack was built round an H atom at this site, so a larger passivant may have less room than one that was there as the insulator grew.", "In each charge the search preferred forms in which the passivant stays as a cap on that atom. One with other bonds can be lower.", "The lone interstitial: In HSE06's charge −1 it brings the new bond Si176–F254.", "Bare: The defect may have further levels in its own layer's wider gap, since a charge whose orbital lies in the bands of Si can't be kept on it here.", "Bare: A level within about 1 eV of an edge of amorphous Si₃N₄ may be that of a carrier which the glass traps by itself, beside the defect.", "Bare: At a level outside the gap of Si, one of the two charges would in time give its carrier to those bands. It stays at the defect here, since this thin cell's gap is wider or its own atoms hold it.", "With the passivant: No other charge was run, as no form had an orbital at the defect that could take one in that range. This cell can't show a shallow level.", "With the passivant: The defect may have further levels in its own layer's wider gap, since a charge whose orbital lies in the bands of Si can't be kept on it here."], "conventions": "Edges, levels and orbitals count from each functional's own valence edge of Si, where that layer comes nearest to the bare defect, though a lone interstitial inside that layer counts from the edge at its own place. A built-in field makes that edge vary with depth, which moves any energy that changes the charge. A binding energy is what it takes to remove the passivant, and a reaction energy is negative where passivation gives energy off. An energy at an edge or at mid-gap has the Fermi level there in Si, and each defect in its lowest held charge. Atoms keep their numbers in the clean stack, added ones follow those, and z runs across the layers. Each near atom is at its periodic image nearest the defect, so a bond may cross the cell's edge. An IAO charge is an atom's charge in our DFT code's intrinsic atomic orbitals.", "band_edges_eV": {"HSE06": {"Si": {"valence": 0.0, "conduction": 1.13}, "amorphous Si₃N₄": {"valence": -1.52, "conduction": 2.92}}, "HISS": {"Si": {"valence": 0.0, "conduction": 1.41}, "amorphous Si₃N₄": {"valence": -1.81, "conduction": 3.46}}, "TASK": {"Si": {"valence": 0.0, "conduction": 1.0}, "amorphous Si₃N₄": {"valence": -1.43, "conduction": 3.08}}, "r²SCAN": {"Si": {"valence": 0.0, "conduction": 0.76}, "amorphous Si₃N₄": {"valence": -1.18, "conduction": 2.38}}, "G₀W₀ from HSE06, in the bulk crystal, on HSE06's scale, with no like correction to the defect's levels": {"known_error": "G₀W₀'s edges aren't shown to be better than the hybrids'. It has no vertex terms or vibrations, its gap of Si is 1.41 eV, or 26% over the 1.12 measured at room temperature, and a start from r²SCAN made seven crystals' gaps 6 to 15% narrower.", "Si": {"valence": -0.55, "conduction": 0.86}}}, "binding_energy_eV": {"against a free F atom": {"with both in charge 0": {"HSE06": 1.66, "HISS": 1.68}, "at the valence edge": {"HSE06": 1.38, "HISS": 1.56, "r²SCAN": 1.22}, "at mid-gap": {"HSE06": 0.82, "HISS": 0.85, "r²SCAN": 0.84}, "at the conduction edge": {"HSE06": 0.25, "HISS": 0.15, "r²SCAN": 0.46}}, "against interstitial F, as found at one place 4.5 Å into the amorphous Si₃N₄": {"at the valence edge, where HSE06 gives that the charge −1": {"HSE06": -1.23, "r²SCAN": -1.96}, "at mid-gap, where HSE06 gives that the charge −1": {"HSE06": -2.35, "r²SCAN": -2.71}, "at the conduction edge, where HSE06 gives that the charge −1": {"HSE06": -3.48, "r²SCAN": -3.47}}}, "reaction_energy_at_mid-gap_eV": {"exchanging atoms with F₂ molecules": {"HSE06": -0.04, "HISS": -0.21, "r²SCAN": 0.02}, "from HF, giving off 1/2 H₂": {"HSE06": 2.87, "HISS": 2.83, "r²SCAN": 2.83}}, "effect on the gap of Si": {"bare, it has the charge −1 across the gap, as a fixed charge or an ionised acceptor; with the passivant, it is neutral across the gap": ["HSE06", "HISS", "r²SCAN"]}, "lowest_held_charges_as_the_Fermi_level_rises_through_that_gap": {"bare": {"HSE06": ["−1"], "HISS": ["−1"], "TASK": ["−1"], "r²SCAN": ["−1"]}, "passivated": {"HSE06": ["0"], "HISS": ["0"], "r²SCAN": ["0"]}}, "charge_transition_levels_eV": {"bare": {"+1/0": {"HSE06": -0.65, "HISS": -0.64, "TASK": -1.48}, "0/−1": {"HSE06": -0.28, "HISS": -0.12, "TASK": -0.64}}, "passivated": "No deep level was found."}, "agreement_of_the_functionals": {"spread_of_the_binding_energy_at_mid-gap": "0.03 eV, or 4% of HSE06's binding energy", "all_give_the_reaction_with_the_elements_one_sign": false, "all_give_one_effect_on_the_gap": true}, "bare_at_mid-gap_in_HSE06": [{"charge": "−1", "net_spin_moment_mu_B": 0, "atoms": [{"atom": "N137", "bonds_angstrom": {"Si156": 1.612, "Si180": 1.63}, "bond_angles_degrees": [117.2], "iao_charge": -1.17, "iao_charge_in_the_clean_stack": -1.03}], "largest_move_of_a_host_atom_angstrom": {"within 5 Å": 0.12, "beyond": 0.12}, "localised_orbitals": [{"eV": -1.32, "spin": "both", "filling": 1.0, "share_on_the_near_atoms": 0.51, "largest_shares": {"N137": 0.26}}, {"eV": -0.76, "spin": "both", "filling": 1.0, "share_on_the_near_atoms": 0.51, "largest_shares": {"N137": 0.31, "N210": 0.06}}], "included_correction_for_periodic_images_eV": 0.11}], "passivated_in_HSE06": [{"charge": "0", "net_spin_moment_mu_B": 0, "atoms": [{"atom": "F254", "bonds_angstrom": {"N137": 1.413}, "iao_charge": -0.21}, {"atom": "N137", "bonds_angstrom": {"F254": 1.413, "Si156": 1.7, "Si180": 1.755}, "bond_angles_degrees": [100.6, 122.9, 128.0], "iao_charge": -0.56, "iao_charge_in_the_clean_stack": -1.03}], "new_bonds_angstrom": {"N137–F254": 1.41}, "largest_move_of_a_host_atom_angstrom": {"within 5 Å": 0.13, "beyond": 0.05}, "included_correction_for_periodic_images_eV": 0.0, "near_atoms_angstrom": {"F254": [-0.67, -0.24, 0.0], "N137": [0.67, 0.24, 0.0], "Si156": [0.4, 1.91, -0.08], "Si180": [2.06, -0.47, 0.79], "N210": [-0.25, -1.55, 1.96], "N240": [0.13, -2.6, -0.79], "N129": [-0.96, 2.38, -0.95], "Si172": [-0.24, -2.84, 0.85], "Si168": [-1.0, -2.1, -1.94], "N226": [-1.32, -0.53, -2.74], "N204": [1.72, 2.53, -0.89], "N197": [2.36, -2.12, 0.38], "N207": [0.7, 2.86, 1.33], "N216": [-3.06, 0.88, -0.62], "N249": [2.09, -0.28, 2.51], "N232": [3.43, 0.33, -0.06], "N230": [2.38, -1.24, -2.19], "Si123": [-1.92, -1.82, 2.23], "Si153": [-2.68, 0.56, -2.32]}}], "run_times": ["r²SCAN relaxation in our DFT code, 20 runs (252 to 254 atoms): 48 to 472 s each on 16 vCPUs (AMD EPYC, Intel Xeon, Intel Xeon 6975P-C).", "search of the defect's forms with the learned potential PET-MAD, 5 runs (252 to 254 atoms): 155 to 814 s each on 16 vCPUs (AMD EPYC, Intel Xeon).", "r²SCAN single point with a search for lower states in our DFT code, 5 runs (252 to 254 atoms): 81 to 269 s each on 16 vCPUs (AMD EPYC, AMD EPYC 9755, AMD EPYC 9R45, Intel Xeon 6975P-C).", "r²SCAN rough single points on the proposed forms in our DFT code, 6 runs (252 to 254 atoms): 45 to 86 s each on 16 vCPUs (AMD EPYC, Intel Xeon).", "HSE06 relaxation in our DFT code, 6 runs (252 to 254 atoms): 268 to 875 s each on 16 vCPUs (AMD EPYC, AMD EPYC 9755, AMD EPYC 9R45).", "HSE06 single point with a search for lower states in our DFT code, 6 runs (252 to 254 atoms): 389 to 1,419 s each on 32 vCPUs (AMD EPYC, AMD EPYC 9755, Intel Xeon).", "HISS single point with a search for lower states in our DFT code, 4 runs (252 to 253 atoms): 376 to 1,567 s each on 32 vCPUs (AMD EPYC, AMD EPYC 9755).", "TASK single point with a search for lower states in our DFT code, 4 runs (252 to 253 atoms): 80 to 327 s each on 16 vCPUs (AMD EPYC, Intel Xeon, Intel Xeon 6975P-C).", "r²SCAN relaxation in our DFT code (253 atoms): 14 s on one H100.", "relaxations with a learned potential, and not DFT, 5 runs (253 to 254 atoms): 3 to 18 s each on one shared H100.", "r²SCAN single point with a search for lower states in our DFT code (253 atoms): 11 s on one H100.", "HSE06 relaxation in our DFT code (253 atoms): 17 s on one H100.", "HSE06 single point with a search for lower states in our DFT code (253 atoms): 32 s on one H100.", "HISS single point with a search for lower states in our DFT code (253 atoms): 66 s on one H100."]}